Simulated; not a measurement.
{"formula": "Na5Nd4Si4O16F", "space_group": "I-4", "property": "band gap", "method": {"name": "HSE06, without phonons or spin–orbit coupling", "program": "our DFT code"}, "notes": ["HSE06's band edges were sought on its k-mesh, at points where the ground state's bands lie at or near their edges, and where its own levels pointed to a narrower gap. So a place that symmetry doesn't fix is usually taken from those bands, and is only rough.", "Real 4f levels can lie within the gap, and absorb light below it.", "Coordinates of k are in the reciprocal axes of the conventional cell.", "The remaining notes are on the crystal's structure and ground state.", "Nd is calculated as trivalent, with its 4f electrons held in the core, so their moment and levels are left out. Its PAW file is pslibrary's, regenerated with an added f projector that was set by agreement with VASP."], "structure": {"cell": {"a": 11.922, "c": 5.483}, "sites": [["Na", "2a", 0, 0, 0], ["Na", "8g", 0.0887, 0.3944, 0.4849], ["Nd", "8g", 0.1171, 0.8159, 0.4788], ["Si", "8g", 0.1016, 0.2476, 0.9905], ["O", "8g", 0.0362, 0.2155, 0.7396], ["O", "8g", 0.0464, 0.184, 0.2231], ["O", "8g", 0.106, 0.3835, 0.0293], ["O", "8g", 0.2021, 0.7697, 0.0532], ["F", "2b", 0, 0, 0.5]], "relaxed_in": "r²SCAN", "starting_structure": "a calculated one from the Materials Project"}, "values": {"band_gap_eV": 6.32, "gap_type": "indirect", "valence_top_at": "near k = (0, 0, 0.17)", "conduction_bottom_at": "Γ", "least_direct_gap_eV": 6.36, "least_direct_gap_at": "Γ"}, "ground_state": {"method": "r²SCAN", "program": "our DFT code", "energy_above_hull_meV_per_atom": 0, "band_gap_eV": 5.35, "magnetic_order_without_4f_moments": "none"}, "notes_on_the_results": {"notes": ["At their nearest, the two edges' k-points lie 0.19 Å⁻¹ apart."], "on_the_method": {"known_error": "In our tests on 19 crystals other than halides to which it gave over 6 eV, HSE06 missed the measured gap, mostly an edge of absorption, by 0.65 eV on average, and was usually too narrow."}}, "run_times": {"this_property": ["Our DFT code, HSE06 single point with band energies (30 atoms, 24 k-points, bands at 2 k-points): 3.4 min on 16 vCPUs (AMD EPYC)."]}}